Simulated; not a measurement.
{"formula": "CoNi8", "space_group": "I4/mmm", "property": "surface energy and work function", "of": {"face": "(3 0 1)", "termination": "CoNi8, with CoNi8 at 2.01 Å beneath it as cut"}, "method": {"name": "r²SCAN on a slab", "program": "dft", "known_error": "In our r²SCAN tests on four faces of Fe and Ni, work functions were 0.25 to 1.0 eV too low, and Fe's mean surface energy matched measurement; other magnets' are untested."}, "notes": ["The slab was started in the crystal's magnetic order, and no other was tried at the face.", "The surface stress is rough: in our test on one face of a metal, it went from 0.8 to 1.9 N/m with the mesh and the thickness.", "The moments are sizes, for each element's outermost atoms, however deep those lie. Each is within a sphere whose radius is about 0.4 of its atom's shortest bond, so a change in that bond at the face changes the value by that alone.", "The cut breaks 44.5 Ni–Ni (2.43 to 2.48 Å) and 12.7 Co–Ni (2.45 Å) bonds per nm², for the two new faces together.", "The slab is bare and stoichiometric. A learned potential (PET-OMat) chose its cut and starting positions, from which r²SCAN relaxed it. A reconstruction may have been missed, and no other thickness was tried.", "The remaining notes are on the crystal's structure and ground state.", "r²SCAN can give a metal moments that are too large, or that the real one lacks, and can choose the wrong order."], "values": {"surface_energy_J_per_m2": 2.18, "work_function_eV": 4.94, "tensile_surface_stress_averaged_over_directions_N_per_m": 2.2, "outer_atoms_move_out_from_slab_middle_A": {"Ni": -0.02, "Co": -0.04}, "moment_within_spheres_of_topmost_atoms_μB": {"Ni": 0.85, "Co": 2.06}, "their_moment_within_spheres_in_the_crystal_μB": {"Ni": 0.81, "Co": 2.08}}, "structure": {"cell": {"a": 7.366, "c": 3.49}, "sites": [["Co", "2a", 0, 0, 0], ["Ni", "8h", 0.3349, 0.3349, 0], ["Ni", "8i", 0.3323, 0, 0]], "relaxed_in": "r²SCAN", "starting_structure": "a calculated one from the Alexandria database", "slab": {"atoms": 54, "thickness_A": 12.0, "surface_cell": {"a": 7.37, "b": 7.38, "gamma": 60.1}}}, "ground_state": {"method": "r²SCAN", "program": "dft", "energy_above_hull_meV_per_atom": 0, "magnetic_order": "ferromagnetic"}, "run_times": {"this_property": ["The learned potential PET-OMat, first guess at the structure, which DFT may not use (9 atoms): 9 s on 4 vCPUs (AMD EPYC).", "The learned potential PET-OMat, screening and relaxations of candidate slabs, 3 runs (at most 96 atoms): from 38 s (1 face) to 97 s (13 faces) on 16 vCPUs (AMD EPYC), summing to 3.0 min.", "r²SCAN relaxation in a fixed cell, 4 runs (spin-polarised, cell with vacuum): from 41 s (27 atoms, 55 k-points, 4 steps) to 5.0 min (54 atoms, 30 k-points, 9 steps) on 16 vCPUs (AMD EPYC), summing to 8.6 min.", "r²SCAN single point, 8 runs (spin-polarised): from 48 s (9 atoms, 2,112 k-points) to 4.6 min (54 atoms, 64 k-points, cell with vacuum) on 16 vCPUs (AMD EPYC), summing to 16 min.", "Together these used 7.4 vCPU-hours.", "These runs were for 4 cuts of its faces together."]}}